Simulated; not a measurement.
{"formula": "NaNpSn2I8", "space_group": "P2/m", "property": "Mössbauer parameters", "of": {"nucleus": "119Sn"}, "method": {"name": "r²SCAN", "program": "dft", "known_error": "In our tests its isomer shifts missed 27 measured ones by 0.12 mm/s on average, and its splittings were typically a quarter off, and too large for tin(II)."}, "notes": ["The parameters are for atoms at rest. Velocities are for the γ ray of 23.87 keV. They are calculated without the U, on the structure and in the magnetic order that r²SCAN+U gave. The splitting has the sign of eQVzz, for the excited level's tabulated quadrupole moment Q of −132 mb (Stone, IAEA, INDC(NDS)-0833, 2021).", "The hyperfine field rests on the calculated magnetic order, leaves out its orbital and dipolar parts, and isn't given as a value. At Sb in Pd₂MnSb it was 15% too large (Phys. Rev. C 13, OSTI 7362589).", "The isomer shift is against CaSnO₃ or SnO₂, from the density at the nucleus by a straight line that is fitted to the measured shifts of 27 sites. How well it ranks similar crystals hasn't been tested.", "Spin–orbit coupling is left out, which can move the gradients at and beside Np, Sn and I. In our tests it moved some heavy elements' by next to nothing, and Bi's in Bi₂Se₃ by over half.", "The gradients are those of the magnetic state, whose order, uneven filling of the orbitals or slight distortion can give a site a gradient or an asymmetry that the structure's symmetry forbids.", "The remaining notes are on the crystal's structure and ground state.", "The ground state's moments on neptunium are the spins alone, without the orbital moments that spin–orbit coupling brings. The real moments on neptunium, and their order, may be quite different, or they may vanish.", "With spin–orbit coupling a gap in r²SCAN+U is usually too narrow, so it needn't be nearer the real one than the gap without.", "r²SCAN+U can choose the wrong magnetic order, or give one to a crystal that really has none."], "caution": "The crystal's structure or ground state is in some doubt; see the notes after the results.", "structure": {"cell": {"a": 7.293, "b": 9.213, "c": 7.726, "beta": 91.04}, "sites": [["Na", "1a", 0, 0, 0], ["Np", "1b", 0, 0.5, 0], ["Sn", "2l", 0.5, 0.2415, 0.5], ["I", "2m", 0.2598, 0, 0.6505], ["I", "2n", 0.2409, 0.5, 0.6671], ["I", "4o", 0.2496, 0.2531, 0.1541]], "relaxed_in": "r²SCAN+U (U = 1 eV on Np)", "starting_structure": "a calculated one from the Alexandria database"}, "values": {"sites": {"Sn": {"isomer_shift_mm_per_s": 4.02, "quadrupole_splitting_mm_per_s": -0.3, "Vzz_1e21_V_per_m2": 3.34, "asymmetry": 0.75, "Vzz_axis": "towards a neighbouring I", "contact_hyperfine_field_T": null}}}, "ground_state": {"method": "r²SCAN+U", "program": "dft", "energy_above_hull_meV_per_atom": 34, "magnetic_order": "ferromagnetic", "kind_of_order_is_decided_in_this_method": false}, "notes_on_the_results": {"notes": ["At Sn the calculation gives a contact hyperfine field of −2.5 T, counted as positive along the crystal's net spin moment.", "By Löwdin's projections, Sn's valence shell holds 1.96 s and 1.62 p electrons, of which the p orbital along the axis of Vzz holds 0.53 electrons, and the two across it 0.55 each on average. These counts move charge from anions to cations, so they compare only between sites with like neighbours, and to about 0.03 electron. In our tests an imbalance of under 0.2 electron followed the gradient poorly. In a few test crystals an s electron was worth about +3.6 mm/s of shift, and a p electron −0.4.", "The remaining notes are on the crystal's structure and ground state.", "The magnetic order is undecided, since the lowest states are too close to rank with confidence. The spins lie 7.3 Å or more apart and hardly couple, so they would be paramagnetic at all but the lowest temperatures.", "The electrons with a U may settle in several states, and this is the lowest that a search found in this cell."]}, "run_times": {"this_property": ["r²SCAN single point (12 atoms, 24 k-points, spin-polarised): 5.5 min on 4 vCPUs (Intel Xeon).", "r²SCAN single point, 3 runs (12 atoms, 72 k-points, spin-polarised): 3.2 to 4.8 min each on 16 vCPUs (Intel Xeon), summing to 13 min.", "r²SCAN single point with electric field gradients (12 atoms, 72 k-points, spin-polarised): 3.5 min on 16 vCPUs (Intel Xeon).", "Together these used 4.7 vCPU-hours."]}}